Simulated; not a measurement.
{"formula": "VRh", "space_group": "Cmmm", "property": "magnetic ground state among collinear orders", "method": {"name": "r²SCAN", "program": "dft", "known_error": "On metals of V to Ni other than oxides and halides in our tests, it told rightly whether a magnet has a net moment or is an antiferromagnet in 82 of 96, made strong magnets' net moments 14% too large on average, and gave moments to 13 of 22 that have no magnetic order."}, "notes": ["The moments are spins alone, and a site's is that within a sphere whose radius is about 0.4 of its atom's shortest bond."], "caution": "Some of these results are doubtful; see the notes after them.", "structure": {"cell": {"a": 5.744, "b": 6.7, "c": 2.793}, "sites": [["V", "4g", 0.2054, 0, 0], ["Rh", "4j", 0, 0.2836, 0.5]], "relaxed_in": "r²SCAN", "starting_structure": "a calculated one from the Materials Project"}, "values": {"magnetic_order": "antiferromagnetic", "kind_of_order_is_decided_in_this_method": false, "net_moment_μB_per_formula_unit": 0.0, "site_moments_μB": {"V": [0.52, -0.52]}, "list_of_orders": [{"order": "spins opposed in all of the V–V pairs at 2.33 Å, none at 2.79 Å, 1/3 at 3.39 Å and 2/5 at 4.40 Å", "energy_meV_per_magnetic_atom": -2.9}, {"order": "the ground state's order (spins opposed in all of the V–V pairs at 2.33 Å, none at 2.79 Å, all at 3.39 Å and 3/5 at 4.40 Å)", "energy_meV_per_magnetic_atom": -2.7}, {"order": "spins opposed in all of the V–V pairs at 2.33 Å, none at 2.79 Å, 2/3 at 3.39 Å and 3/5 at 4.40 Å (0.4 μB on V)", "energy_meV_per_magnetic_atom": -2.5}, {"order": "spins opposed in all of the V–V pairs at 2.33 Å, none at 2.79 Å, 1/3 at 3.39 Å and 3/5 at 4.40 Å (0.4 μB on V)", "energy_meV_per_magnetic_atom": -1.6}, {"order": "no moments", "energy_meV_per_magnetic_atom": 0}]}, "ground_state": {"method": "r²SCAN", "program": "dft", "energy_above_hull_meV_per_atom": 0}, "notes_on_the_results": {"notes": ["By their coarse meshes of k-points, the list's energies can be several meV off.", "The magnetic order is undecided, since the lowest states are too close to rank with confidence. The values are for one of them. Spins are opposed in all of the V–V pairs at 2.36 Å and in none at 2.79 Å. The spins form alternating (110) layers, 1.8 to 2.6 Å apart. DFT often gives a metal weak moments that the real one lacks, so this one's may not be real.", "This is the lowest state found from 14 collinear starts. The list's distances and energies, per V, are from rougher runs with fewer k-points, on the structure relaxed from parallel spins. With the two compared states relaxed and with the full k-points, this state lies 3.9 meV per V below the state without moments. The order that is lowest in the list has no final run to set against this one, so the pattern of the opposed spins is in doubt. The list leaves out further states, from −0.8 up."]}}